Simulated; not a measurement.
{"formula": "SrMg2Si2", "space_group": "P2_1/m", "property": "orbital make-up of the electronic states", "method": {"name": "r²SCAN, with Löwdin's projections of the states", "program": "our DFT code", "known_error": "In our tests on 61 crystals, our DFT code and VASP agreed within 0.05 eV on a centre and 1 point on a share nine times in ten, but another choice of orbitals often changes a share by 10 to 60% of itself, and typically moves a centre by 0.1 eV, or by 0.3 for an early metal's d and 0.7 for a metal's p."}, "notes": ["Our DFT code projects the states on free atoms' orbitals, made orthogonal by Löwdin's method, and our own script averages over energy, so counts and shares are approximate.", "A shell's centre is the mean energy of the middle 80% of its filled states, over all its element's atoms, and its marks are the means around their 10% and 90% points. Its count includes its share of the bonds, so a formally empty shell has one too.", "Energies are from the Fermi level, and states are counted down to −17 eV. A shell may have gaps between its marks, so its centre is a mean and needn't be a level. Weight in a distant band can pull a mark far out, and the centre too.", "Densities of states are of both spins, and are converged to about 5%, except beside narrow peaks and in dips. Those at the Fermi level are averaged over about 0.1 eV, so beside a steep edge they take in its tail.", "The rest of the states lies in shells that aren't named, such as most elements' outer s, or in no orbital, as between the atoms. Most metals' empty p shells aren't projected on, so their neighbours' counts and shares take in part of that weight.", "The empty d shell of Sr is projected on for the shares, and not for the counts.", "The d shell of Sr is wide enough to take in part of the neighbours' states, so its weight at the Fermi level can be too high."], "structure": {"cell": {"a": 4.652, "b": 4.362, "c": 11.305, "beta": 94.56}, "sites": [["Sr", "2e", 0.1957, 0.25, 0.2546], ["Mg", "2e", 0.3405, 0.25, 0.8776], ["Mg", "2e", 0.749, 0.25, 0.5007], ["Si", "2e", 0.2766, 0.25, 0.641], ["Si", "2e", 0.8602, 0.25, 0.9902]], "relaxed_in": "r²SCAN", "starting_structure": "a calculated one from the Alexandria database"}, "values": {"filled_shells": {"Si 3p": {"electrons_per_atom": 4.0, "centre_eV": -2.34, "lower_mark_eV": -5.0, "upper_mark_eV": -0.7}}, "states_at_the_fermi_level_per_eV_per_atom": 0.15, "mean_states_per_eV_per_atom_in_ranges_from_the_fermi_level": {"−1.5 to 0 eV": 0.42, "−0.3 to 0 eV": 0.17, "0 to 0.3 eV": 0.18, "0 to 1.5 eV": 0.25}, "shares_at_the_fermi_level_percent": {"Si 3p": 66, "Sr 4d": 19, "the rest": 15}, "states_at_the_fermi_level_per_eV_per_atom_of_its_element": {"Sr 4d": 0.14, "Si 3p": 0.25}}, "ground_state": {"method": "r²SCAN", "program": "our DFT code", "energy_above_hull_meV_per_atom": 44, "magnetic_order": "none"}, "notes_on_the_results": {"notes": ["Within 1.5 eV of the Fermi level the density of states, per eV and atom and averaged over about 0.1 eV, is highest (0.63) at the lower end of that range. Within 1.5 eV of the Fermi level it is lowest (0.042) at +0.50 eV.", "The remaining notes are on the crystal's structure and ground state.", "The crystal lies 44 meV per atom above another structure of this formula, one built by analogy with a form of BaMg₂Si₂, in space group I4/mmm."]}, "run_times": {"this_property": ["Our DFT code, r²SCAN single point with density of states, 2 runs (10 atoms, 256 k-points, 1,260-point k-mesh for the density of states): 17 to 42 s each on 16 vCPUs.", "Of these, the runs added for the analysis of the shells (methods run: r²SCAN) used 4.5 vCPU-minutes.", "Of these, the runs added for the analysis of the Fermi level (methods run: r²SCAN) used 11 vCPU-minutes.", "A calculation may also rest on runs that weren't added for it."]}}